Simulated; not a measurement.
{"material": "I4₁/amd ZrSiO₄(110) on Im-3m Nb(110)", "what": "A dielectric film's permittivity, and the inverse capacitance of its ideal interface, calculated in r²SCAN+rVV10", "check_against_measurements": "The interface capacitance from this method failed its check against measurements, so it is only an ideal, abrupt interface's and shouldn't be taken for a real device's. On six measured capacitors it did worse than guessing, being about 60 m²/F too low for two of amorphous Al₂O₃, for which sapphire stood in, and from 7 too low to 9 too high for the others. The permittivities were far better than guessing, but also missed the bars that were set beforehand: the static one through a few crystals with soft modes, and the electronic one narrowly.", "cell": {"method": "Both lattices are from r²SCAN+rVV10 in VASP, and the electrode is strained to fit the film. This is the pair's smallest fit, whose faces needn't be those that would grow. The learned potential PET-MAD, with D3's dispersion, relaxed 32 placings and chose the endings and how the two lie. r²SCAN+rVV10 in our DFT code then relaxed the stack to 0.01 eV/Å, within any symmetry that it nearly had, and with the electrode's last 3 Å held where that potential left it. The DFT runs have no spin. It wasn't searched for unstable modes, and nothing tests whether the two would react.", "film": {"bulk_lattice_lengths_A": [6.605, 6.605, 5.99], "atoms": 120, "thickness_between_outer_atoms_A": 23.0, "plane_at_the_interface_before_relaxing": "4 O"}, "electrode": {"bulk_lattice_lengths_A": [3.294, 3.294, 3.294], "atoms": 35, "thickness_between_outer_atoms_A": 9.1, "plane_at_the_interface_before_relaxing": "7 Nb", "strain_in_the_plane": "+2.7% and +1.4%"}, "shortest_distance_across": "2.28 Å, from the electrode's Nb to the film's O"}, "definitions": "The permittivity is along the film's normal. For a film of thickness t, 1/C per area is t/(ε ε₀) plus this one interface's inverse capacitance, and a capacitor's other interface adds its own. t counts from where the film would begin if all its atoms had the density of its middle, and each Å by which that plane is moved into the film adds 11.29/ε m²/F. A negative value only means that the film acts thinner than t. The added oxide thickness is the same quantity in Å of SiO₂. The electrode's imperfect screening is included. A small part of that, the Fermi level's rise within its bands, was worked out from its levels outside the program. Here t counts from 1.33 Å above the electrode's highest atom. Our DFT code's own output counts t from the input's dielectric_boundary, midway between the two sides, and lacks that small part, so it prints another value.", "with_relaxed_ions": {"method": "r²SCAN+rVV10, on 5×3 k-points with 0.15 eV of Gaussian smearing. A charged sheet over the film draws in 3×10¹² electrons per cm², and the values come from a straight line through the potential's change in the film. The ions relax in its field, at 0 K, with the film free along its normal and in shear but clamped in its plane. Constant forces cancel those that the first relaxation left.", "program": "Our DFT code (PAW, 500 eV)", "known_error": "The permittivity was a median of 4% from measurements at room temperature, on 39 crystals, but four of the five measured above 30 came out 18 to 110% too high. The inverse capacitance failed its check, and in trials on about 40 stacks a thicker film, a tighter relaxation or an electrode's finer k-mesh moved it by up to 0.8 m²/F, but for one that then fell into another structure.", "errors_from_the_lines_bend_and_any_leak_alone": {"permittivity": 0.007, "inverse_capacitance_m2_per_F": 0.006}, "static_permittivity": 12.4, "inverse_interface_capacitance_m2_per_F": -0.3, "added_oxide_thickness_A": -0.1}, "with_frozen_ions": {"method": "r²SCAN+rVV10, on 5×3 k-points with 0.15 eV of Gaussian smearing. A charged sheet over the film draws in 3×10¹² electrons per cm², and the values come from a straight line through the potential's change in the film. The ions are frozen.", "program": "Our DFT code (PAW, 500 eV)", "known_error": "The permittivity was 5% too high on average, against 36 measured crystals. This inverse capacitance wasn't compared with measurements. A k-mesh twice as fine moved it by up to 0.3 m²/F on ten electrodes. VASP repeated it within 0.5 on five of the six stacks that had a value in both codes.", "errors_from_the_lines_bend_and_any_leak_alone": {"permittivity": 0.008, "inverse_capacitance_m2_per_F": 0.08}, "electronic_permittivity": 3.83, "inverse_interface_capacitance_m2_per_F": -2.5, "added_oxide_thickness_A": -0.9}, "bulk_crystal": {"method": "The dielectric response of the film's bulk crystal in r²SCAN+rVV10, along the film's normal, at 0 K and in a fixed cell", "program": "our DFT code", "known_error": "Against measurements, the electronic value was 5% too high on average (41 crystals). The static one was a median of 5% off (43), but up to 60% too high where a mode is soft, and over three times too high in rutile.", "pressure_at_this_lattice_GPa": -0.2, "static_permittivity": 12.5, "electronic_permittivity": 3.83}, "structure": {"about": "As relaxed above. The first 120 atoms are the film's.", "cell_in_the_plane_A": [[5.548, 0.0], [0.918, 10.084]], "symbols": "O O Zr Si O O O O Zr Si O O O O Zr Si O O O O Zr Si O O O O Zr Si O O O O Zr Si O O O O Zr Si O O O O Zr Si O O O O Zr Si O O O O Zr Si O O O O Zr Si O O O O Zr Si O O O O Zr Si O O O O Zr Si O O O O Zr Si O O O O Zr Si O O O O Zr Si O O O O Zr Si O O O O Zr Si O O O O Zr Si O O Nb Nb Nb Nb Nb Nb Nb Nb Nb Nb Nb Nb Nb Nb Nb Nb Nb Nb Nb Nb Nb Nb Nb Nb Nb Nb Nb Nb Nb Nb Nb Nb Nb Nb Nb", "positions_A": "5.82 3.61 39.52; 2.96 1.43 39.52; 4.39 2.52 38.50; 0.46 5.04 38.73; 4.66 4.74 37.78; 4.12 0.30 37.78; 2.94 2.94 37.09; 0.29 2.10 37.09; 3.23 5.04 36.26; 1.61 2.52 36.24; 1.47 3.88 35.38; 1.76 1.16 35.38; 4.53 1.16 34.79; 4.25 3.89 34.79; 0.46 5.04 33.92; 4.39 2.52 33.92; 3.09 2.08 33.06; 5.69 2.96 33.06; 1.30 0.44 32.44; 1.93 4.60 32.44; 1.61 2.52 31.58; 3.23 5.04 31.58; 5.40 1.37 30.72; 3.38 3.67 30.72; 0.60 3.67 30.11; 2.63 1.37 30.11; 4.39 2.52 29.25; 0.46 5.04 29.25; 4.70 4.60 28.39; 4.07 0.44 28.39; 2.92 2.96 27.77; 0.31 2.08 27.77; 3.23 5.04 26.91; 1.61 2.52 26.91; 1.47 3.89 26.05; 1.76 1.15 26.05; 4.53 1.16 25.44; 4.24 3.89 25.44; 2.77 0.00 24.58; 4.39 2.52 24.58; 3.08 2.08 23.72; 5.69 2.96 23.72; 1.30 0.44 23.11; 1.93 4.60 23.10; 1.62 2.52 22.24; 3.23 5.04 22.23; 5.40 1.37 21.39; 3.38 3.68 21.37; 0.61 3.68 20.76; 2.62 1.37 20.79; 4.42 2.52 19.91; 0.46 5.04 19.88; 4.74 4.59 18.98; 4.05 0.47 19.06; 2.96 2.93 18.44; 0.38 2.06 18.45; 6.46 10.08 17.61; 1.71 2.40 17.59; 1.63 3.64 16.50; 1.79 1.02 16.68; 3.50 8.66 39.52; 0.64 6.47 39.52; 2.07 7.56 38.50; 3.69 10.08 38.73; 2.34 9.78 37.78; 1.80 5.34 37.78; 6.17 7.99 37.09; 3.52 7.14 37.09; 5.55 0.00 36.26; 4.85 7.56 36.24; 4.70 8.93 35.38; 4.99 6.20 35.38; 2.21 6.20 34.79; 1.93 8.93 34.79; 3.69 10.08 33.92; 2.07 7.56 33.92; 0.77 7.13 33.06; 3.37 8.00 33.06; 4.53 5.48 32.44; 5.16 9.65 32.44; 4.85 7.56 31.58; 0.91 10.08 31.58; 3.08 6.41 30.72; 1.06 8.72 30.72; 3.83 8.72 30.11; 5.86 6.41 30.11; 2.07 7.56 29.25; 3.69 10.08 29.25; 2.39 9.65 28.39; 1.76 5.48 28.39; 6.15 8.00 27.77; 3.54 7.12 27.77; 0.91 10.08 26.91; 4.85 7.56 26.91; 4.70 8.93 26.05; 4.99 6.20 26.05; 2.22 6.19 25.44; 1.93 8.93 25.44; 6.00 5.04 24.58; 2.07 7.56 24.58; 0.77 7.12 23.72; 3.38 8.00 23.72; 4.53 5.48 23.10; 5.16 9.64 23.11; 4.84 7.56 22.24; 0.91 10.08 22.25; 3.08 6.40 21.37; 1.06 8.72 21.39; 3.84 8.72 20.79; 5.85 6.40 20.76; 2.04 7.56 19.91; 3.69 10.08 19.93; 2.41 9.61 19.06; 1.72 5.49 18.98; 6.08 8.02 18.45; 3.50 7.15 18.44; 3.23 5.04 17.55; 4.75 7.69 17.59; 4.67 9.07 16.68; 4.83 6.44 16.50; 2.96 6.48 6.00; 1.45 7.20 8.16; 2.97 6.49 10.45; 1.48 7.18 12.65; 3.03 6.47 14.88; 2.43 9.36 6.00; 6.46 10.08 8.16; 2.44 9.38 10.45; 6.46 10.08 12.67; 2.42 9.40 14.94; 0.99 2.16 6.00; 5.02 2.88 8.16; 0.97 2.17 10.45; 4.98 2.90 12.65; 0.82 2.10 14.92; 6.00 5.04 6.00; 4.48 5.76 8.16; 6.00 5.04 10.45; 4.52 5.75 12.71; 6.00 5.04 15.07; 5.47 7.92 6.00; 3.95 8.64 8.16; 5.49 7.92 10.45; 3.96 8.63 12.71; 5.64 7.98 14.92; 4.03 0.72 6.00; 2.51 1.44 8.16; 4.02 0.71 10.45; 2.50 1.46 12.71; 4.04 0.68 14.94; 3.50 3.60 6.00; 1.98 4.32 8.16; 3.49 3.59 10.45; 1.94 4.33 12.71; 3.43 3.61 14.88"}, "run_times": ["structure search with the learned potential PET-MAD and D3 (155 atoms): 395 s on 16 vCPUs (Intel Xeon).", "r²SCAN+rVV10 relaxation of the stack in our DFT code (155 atoms): 438 s on 16 vCPUs (AMD EPYC).", "r²SCAN+rVV10 gating of the stack with frozen ions in our DFT code (155 atoms): 854 s on 16 vCPUs (AMD EPYC).", "r²SCAN+rVV10 gating of the stack with relaxed ions in our DFT code (155 atoms): 1,098 s on 32 vCPUs (AMD EPYC).", "r²SCAN+rVV10 dielectric response of the bulk crystal in our DFT code (12 atoms): 70 s on 16 vCPUs (Intel Xeon)."]}